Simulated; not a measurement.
{"formula": "MnO(SeO4)", "space_group": "C2/c", "property": "lattice thermal conductivity", "of": {"temperature_K": 300}, "method": {"name": "the phonons' Boltzmann equation with three-phonon, four-phonon and isotope scattering but none by spins, and wave-like tunnelling between branches, on forces from r²SCAN+U", "program": "The DFT code, phono3py 4.13 and FourPhonon 1.3, with our own scripts for the force constants", "known_error": "In our test of r²SCAN near 300 K on 44 crystals that are bonded in three dimensions, it lay typically 13% above single crystals' measured values and 50% above polycrystals', and one in ten was off by a factor of 2. None of those was a metal or a magnet, or held hydrogen."}, "notes": ["The crystal is taken as perfectly ordered, and any mixing of its elements on one kind of site, as in a solid solution, would usually lower the conductivity, and greatly if their masses differ widely.", "The conductivity is a mean over directions, for the perfect lattice as it is at 0 K, whether or not that survives to this temperature.", "The force constants were fitted to the forces in 100 randomly displaced supercells, with Born charges found by perturbation theory with PBEsol+U, on the crystal as relaxed in that, with a U of 3.9 eV on Mn.", "The forces are those of the antiferromagnetic state that was calculated, at 0 K. Heat that the spins carry is left out, and so is their scattering of phonons. That scattering would lower the lattice's part, above all where the spins are disordered. In our test at 300 K, MnF₂, MnO and MnTe, and NiO and Fe₂O₃ with a U, came out at 0.7 to 1.4 times their measured conductivities, but Cr₂O₃ at 3.4 times.", "The strongest bonds set the cubic forces' share, which says little of a loosely held atom.", "The carriers' medians are weighted by the heat that each mode carries, and that of the free path needn't be the product of the other two. These medians follow whichever modes still carry the heat, so more scattering can raise them.", "Branches are counted from the lowest at each wavevector.", "The phonons' mesh has 490 wavevectors, and a listed mode's share of the heat is that of all its equivalent wavevectors together. The modes nearest Γ also stand for the longer waves that the mesh misses, so their shares, and those of the lowest frequencies, depend on the mesh.", "Tunnelling between branches is in the conductivity, and is left out of the shares of the heat and of the medians.", "The grains' walls are taken to scatter every phonon. The values by axis within one grain have the bulk crystal's tunnelling.", "An element's sites are numbered in the order in which the structure lists them.", "The heat capacity and the diffusivity too are the vibrations' alone.", "Wavevectors q are in the reciprocal axes of the conventional cell.", "The remaining notes are on the crystal's structure and ground state.", "In our tests on oxides, the gap in r²SCAN with a U missed measured ones by 0.5 eV on average, and was about as often too wide as too narrow.", "r²SCAN+U can choose the wrong magnetic order, or give one to a crystal that really has none."], "structure": {"cell": {"a": 6.434, "b": 8.359, "c": 6.822, "beta": 113.72}, "sites": [["Mn", "4a", 0, 0, 0], ["Se", "4e", 0, 0.3172, 0.25], ["O", "4e", 0, 0.9349, 0.25], ["O", "8f", 0.118, 0.2091, 0.1193], ["O", "8f", 0.1895, 0.4323, 0.4322]], "relaxed_in": "r²SCAN+U (U = 1.7 eV on Mn)", "starting_structure": "a calculated one from the Materials Project"}, "values": {"conductivity_W_per_m_K": 8.1, "conductivity_by_axis_W_per_m_K": {"a": 6.1, "b": 7.0, "c": 10}, "principal_conductivities_W_per_m_K": [6.1, 7.0, 11], "isotopically_pure_conductivity_W_per_m_K": 8.1, "conductivity_in_100_nm_grains_W_per_m_K": 5.7, "conductivity_by_axis_within_one_100_nm_grain_W_per_m_K": {"a": 4.4, "b": 4.8, "c": 7.3}, "frequency_below_which_heat_is_carried_in_100_nm_grains_cm-1": {"50%": 93, "90%": 396}, "percent_of_heat_by_the_lowest_three_branches_in_100_nm_grains": 64, "lattice_thermal_diffusivity_mm2_per_s": 3.3, "isochoric_heat_capacity_MJ_per_m3_K": 2.45, "heat_carriers": {"median_free_path_nm": 31, "median_speed_km_per_s": 3.4, "median_lifetime_ps": 8.2, "percent_of_heat_capacity_that_carries_half_the_heat": 1.4}, "frequency_below_which_heat_is_carried_cm-1": {"50%": 76, "90%": 296}, "percent_of_heat_by_frequency_cm-1": {"0 to 50": 26, "50 to 100": 41, "100 to 150": 14, "150 to 200": 5, "200 to 250": 2, "250 to 300": 2, "300 to 350": 1, "350 to 400": 1, "400 to 450": 1, "450 to 500": 1, "over 500": 5}, "percent_of_heat_by_branch": {"1": 24, "2": 30, "3": 21, "4": 5, "5": 2, "6": 1, "7 to 42": 17}, "modes_that_carry_the_most_heat": [{"branch": 3, "at": "q = (0, 1/5, 0)", "equivalent_wavevectors": 2, "frequency_cm-1": 46, "speed_km_per_s": 5.6, "lifetime_ps": 39, "percent_of_heat": 3.2}, {"branch": 2, "at": "q = (0, 0, 1/7)", "equivalent_wavevectors": 2, "frequency_cm-1": 33, "speed_km_per_s": 4.4, "lifetime_ps": 63, "percent_of_heat": 2.8}, {"branch": 3, "at": "q = (0, 0, 1/7)", "equivalent_wavevectors": 2, "frequency_cm-1": 56, "speed_km_per_s": 7.0, "lifetime_ps": 22, "percent_of_heat": 2.4}, {"branch": 3, "at": "q = (0, 1/5, 1/7)", "equivalent_wavevectors": 4, "frequency_cm-1": 66, "speed_km_per_s": 5.7, "lifetime_ps": 16, "percent_of_heat": 2.1}, {"branch": 3, "at": "q = (1/7, 0, 0)", "equivalent_wavevectors": 2, "frequency_cm-1": 47, "speed_km_per_s": 6.0, "lifetime_ps": 23, "percent_of_heat": 2.0}, {"branch": 3, "at": "q = (1/7, 0, −1/7)", "equivalent_wavevectors": 2, "frequency_cm-1": 56, "speed_km_per_s": 6.9, "lifetime_ps": 17, "percent_of_heat": 1.9}, {"branch": 1, "at": "q = (1/7, 0, 0)", "equivalent_wavevectors": 2, "frequency_cm-1": 25, "speed_km_per_s": 3.2, "lifetime_ps": 71, "percent_of_heat": 1.7}, {"branch": 1, "at": "q = (1/7, 1/5, −1/7)", "equivalent_wavevectors": 4, "frequency_cm-1": 32, "speed_km_per_s": 3.3, "lifetime_ps": 36, "percent_of_heat": 1.6}], "heat_capacity_weighted_anharmonic_linewidth_percent_of_frequency": 1.7, "cubic_forces_at_classical_thermal_displacements_percent_of_harmonic": 16, "four_phonon_percent_of_heat_carrying_phonons_scattering": 11, "tunnelling_percent_of_conductivity": 4}, "ground_state": {"method": "r²SCAN+U", "program": "dft", "energy_above_hull_meV_per_atom": 108, "magnetic_order": "antiferromagnetic"}, "notes_on_the_results": {"notes": ["The direction of the lowest principal value lies 4° from a.", "The conductivity would be 13% higher without four-phonon scattering, and 2% lower in the relaxation-time approximation.", "Our own correction for the longest sound waves, which phono3py's mesh samples poorly, gives 13% of the conductivity.", "Tunnelling isn't calculated again for the mean values without four-phonon scattering, with one isotope of each element and in grains, but is held at 0.34 W/(m K).", "By the fitted force constants, the lowest optical mode at Γ is 84 cm⁻¹, with 81% of its kinetic energy on O (57% on O3 and 20% on O2) and 19% on Se; and the lowest mode of the waves that double the cell, at q = (1/2, 1/2, 0), is 69 cm⁻¹, with 37% of its kinetic energy on Se, 37% on O (16% on O2 and 14% on O3) and 25% on Mn.", "A separate calculation of its harmonic spectrum, by frozen waves, found no imaginary mode at its own wavevectors."]}, "run_times": {"this_property": ["Drawing of randomly displaced supercells: 2 s on 4 vCPUs (Intel Xeon).", "r²SCAN+U single point, 104 runs (spin-polarised): from 16 s (42 atoms, 16 k-points) to 62 s (70 atoms, 12 k-points) on 16 vCPUs (AMD EPYC), summing to 55 min.", "PBEsol+U single point (14 atoms, 63 k-points, spin-polarised): 18 s on 4 vCPUs (AMD EPYC).", "PBEsol+U single point, 2 runs (14 atoms, spin-polarised): 17 s (288 k-points) and 17 s (245 k-points) on 16 vCPUs (AMD EPYC).", "PBEsol+U relaxation (14 atoms, 120 k-points, spin-polarised, 6 steps): 25 s on 16 vCPUs (AMD EPYC).", "PBEsol+U single point with band energies, 3 runs (14 atoms, 245 k-points, spin-polarised): from 17 s (bands at 51 k-points) to 30 s (bands at 93 k-points) on 16 vCPUs (AMD EPYC), summing to 74 s.", "PBEsol+U DFPT permittivity and Born charges with their ground state (14 atoms, 245 k-points, 800-point k-mesh for the field's response in a reduced basis, spin-polarised): 9.9 min on 32 vCPUs (AMD EPYC).", "phono3py and FourPhonon, phonon Boltzmann transport with three-phonon scattering and randomly sampled four-phonon processes, after a fit of force constants to given forces (14 atoms, 490 three-phonon q-points): 5.2 min on 16 vCPUs (Intel Xeon).", "Together these used 22 vCPU-hours."]}}